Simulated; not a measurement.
{"title": "The residual resistivity of IrAl (CsCl type) with Cu on sites of Al, 11.8 for each 100 of all its sites, which is 24% of its Al sites", "composition, at.%": {"Ir": 50.0, "Al": 38.2, "Cu": 11.8}, "the perfect crystal": "IrAl (CsCl type), Pm-3m (221)", "series": ["The residual resistivity of IrAl (CsCl type) with Cu on sites of Al", "The residual resistivity of IrAl (CsCl type) with defects, about 12 for each 100 of all the crystal's sites", "The residual resistivity of aluminides with Cu on sites of Al, about 12 for each 100 of all the crystal's sites"], "method": "The Kubo–Greenwood formula, summed by our own script on the levels and velocities of plane-wave PAW DFT in VASP 6.6.1, in r²SCAN, PBEsol and LDA, all on structures that PBEsol relaxed at 400 eV on 2×2×2 k-points. Each method has one self-consistent run on each cell, on 8 other inequivalent k-points, at 400 eV, with a Gaussian smearing of 0.1 eV and the PBE PAW datasets Al, Cu and Ir. The runs have no spin, and no moments were tried. A periodic cell conducts perfectly by itself, so each one's conductivity, as a mean over directions, was summed with an added scattering rate η of 0.1 to 0.5 eV (a Lorentzian's half width), and fitted to 1/(ρ + aη) + cη. The result is the cells' mean ρ, and the extrapolation is our own. The atoms are at rest, so it leaves out phonons, as well as grain boundaries, surfaces, spin–orbit coupling and localisation beyond the cell.", "structures found by": "Three supercells of different shapes each had 106 Ir and 106 Al sites. In each, 25 random Al atoms were replaced by Cu. Each cell was shaken and relaxed on the learned potential PET-MAD, and PBEsol then relaxed its atoms and its cell. The disorder is frozen in, and wasn't annealed. We didn't calculate whether the crystal would hold so much, or would hold it in this form, so a real film may instead have other defects, clusters or a second phase.", "our tests": "We compared about 680 of our results with about 3 defects for each 100 sites, in PBEsol, with the dilute limit by another method and program, which they needn't match exactly. In hosts with ample carriers, about 530 defects with no spin gave a median of 0.99 times that limit, with four fifths between 0.78 and 1.22 times, and all between 0.3 and 2.5. Another 70 weak scatterers, whose limit is under 5 µΩ·cm, gave 0.8 to 2.3 times, and 34 that were run with spin 0.2 to 1.9. In semimetals and other hosts with few carriers, 46 gave 0.1 to 3.3 times. That leaves out the cases that we call unresolved and ten whose guests lay in another place, and no larger amount was compared. The functionals share these errors, so their spread is no bound on them.", "lab check": "This method narrowly passed its lab check on crystals. r²SCAN (or PBEsol, for three with moments) was off by a factor of 1.32 on average, where our limit for passing is 1.35, against the measured residual resistivities of 21 crystals with 2 to 26% of vacancies or solutes. It gave 0.6 to 1.3 times the measured value, but 3.5 times for one nitride whose perfect crystal is unstable. It put in the right order all ten pairs that differ only in amount, and whose measured values differ by over 20%. None had interstitials or exchanged atoms, and none was of NiAl, TiN, Ru, Mo, Rh or Ir.", "doubts": ["Spin–orbit coupling, which these values lack, raised the resistivity of a lone defect of their sort by 20% in our other runs."], "results": {"r²SCAN": {"the residual resistivity, in µΩ·cm": 46.2, "the same from each cell alone, µΩ·cm": [46.0, 51.4, 41.2], "the same from η of 0.2 to 0.6 eV, µΩ·cm": 50.0, "the same for the perfect crystal, which should give zero, µΩ·cm": 1.2, "states at the Fermi level, per eV and atom": 0.29, "the perfect crystal's states there": 0.18}, "PBEsol": {"the residual resistivity, in µΩ·cm": 47.2, "the same from each cell alone, µΩ·cm": [47.2, 52.3, 42.0], "the same from η of 0.2 to 0.6 eV, µΩ·cm": 50.8, "the same for the perfect crystal, which should give zero, µΩ·cm": 2.0, "states at the Fermi level, per eV and atom": 0.32, "the perfect crystal's states there": 0.19}, "LDA": {"the residual resistivity, in µΩ·cm": 44.9, "the same from each cell alone, µΩ·cm": [44.9, 50.0, 39.9], "the same from η of 0.2 to 0.6 eV, µΩ·cm": 48.5, "the same for the perfect crystal, which should give zero, µΩ·cm": 2.2, "states at the Fermi level, per eV and atom": 0.31, "the perfect crystal's states there": 0.19}}, "the methods' range, as % of their mean": 5, "the resistivity over the number of defects for each 100 of all the sites, µΩ·cm": {"r²SCAN": 3.9, "PBEsol": 4.0, "LDA": 3.8}, "the relaxed cells, in PBEsol": {"density, g/cm³": 14.3, "the perfect crystal's density, g/cm³": 13.6, "swelling over the perfect crystal with as many sites, % by volume (unsure by 0.5 points or more)": -1.2, "the largest principal strain of any cell against the perfect crystal, at equal volumes, % (unsure by up to 2 points)": 0.1, "rms move of the atoms from their sites, Å": 0.03, "shortest and typical distance from an atom of the first element to the nearest of the second, Å": {"Cu–Cu": [2.91, 2.95], "Cu–Al": [2.9, 2.93], "Cu–Ir": [2.53, 2.56], "Al–Al": [2.92, 2.97], "Al–Ir": [2.52, 2.55], "Ir–Ir": [2.94, 2.96]}}, "the first cell": {"vectors, Å": [[0.001, -11.909, 5.957], [2.981, -5.955, -11.914], [14.899, 2.976, 2.978]], "atoms, Å": [["Al", 4.43, -10.38, -7.39], ["Al", 4.46, -16.4, -4.49], ["Al", 4.43, -13.38, -4.45], ["Al", 4.46, -10.45, -1.53], ["Al", 4.47, -10.42, 1.49], ["Al", 4.51, -10.46, 4.48], ["Al", 4.46, -7.44, -4.51], ["Al", 4.47, -7.4, -1.51], ["Al", 4.49, -7.43, 1.5], ["Al", 4.48, -7.43, 4.48], ["Al", 4.44, -4.48, -7.41], ["Al", 4.47, -4.45, 1.48], ["Al", 7.48, -10.41, -7.43], ["Al", 4.5, -13.43, 1.48], ["Al", 4.49, -1.5, 1.48], ["Al", 7.44, -16.39, -4.45], ["Al", 7.48, -13.4, -4.47], ["Al", 7.41, -13.4, -1.48], ["Al", 7.41, -10.41, -4.46], ["Al", 7.47, -10.44, -1.5], ["Al", 7.43, -10.46, 1.51], ["Al", 7.41, -7.44, -7.39], ["Al", 7.44, -7.44, -1.54], ["Al", 7.45, -7.44, 1.48], ["Al", 7.46, -7.44, 4.51], ["Al", 7.46, -4.46, -7.43], ["Al", 7.43, -4.46, -1.53], ["Al", 7.45, -4.42, 1.52], ["Al", 7.41, -1.46, -1.5], ["Al", 10.43, -7.47, -7.44], ["Al", 7.44, 1.47, 1.47], ["Al", 10.43, -13.37, -1.49], ["Al", 10.46, -10.45, -4.47], ["Al", 10.42, -10.46, 1.46], ["Al", 10.39, -10.45, 4.48], ["Al", 10.41, -7.44, -4.46], ["Al", 10.42, -7.47, -1.5], ["Al", 10.42, -7.44, 1.49], ["Al", 10.44, -7.44, 4.48], ["Al", 13.38, -13.36, -4.47], ["Al", 10.42, -4.47, -7.43], ["Al", 10.39, -4.42, -4.47], ["Al", 10.42, -4.45, -1.51], ["Al", 10.43, -4.45, 1.49], ["Al", 10.41, -4.44, 4.5], ["Al", 10.42, -1.49, -1.52], ["Al", 10.42, -1.5, 1.49], ["Al", 13.46, -7.44, -7.43], ["Al", 10.46, 1.47, 1.5], ["Al", 13.43, -13.4, -1.51], ["Al", 13.41, -10.44, -1.52], ["Al", 13.42, -10.43, 1.48], ["Al", 13.4, -10.44, 4.48], ["Al", 13.45, -7.48, -4.44], ["Al", 13.42, -7.46, -1.5], ["Al", 13.41, -7.45, 1.47], ["Al", 13.41, -7.44, 4.47], ["Al", 13.41, -7.44, 7.44], ["Al", 13.42, -4.47, -7.45], ["Al", 13.44, -4.46, -4.46], ["Al", 13.45, -4.45, -1.52], ["Al", 13.42, -4.43, 1.47], ["Al", 13.42, -4.42, 4.49], ["Al", 13.43, -1.48, -4.48], ["Al", 13.44, -1.48, -1.48], ["Al", 16.39, -4.5, -7.48], ["Al", 16.4, -13.37, -1.47], ["Al", 16.44, -10.46, 1.46], ["Al", 1.5, -13.44, 1.5], ["Al", 16.42, -7.46, -1.52], ["Al", 1.49, -10.42, -1.49], ["Al", 1.49, -10.43, 1.5], ["Al", 1.49, -10.43, 4.47], ["Al", 16.43, -4.45, -4.42], ["Al", 1.5, -7.42, -1.53], ["Al", 1.49, -7.41, 1.48], ["Al", 4.44, -13.39, -7.45], ["Al", 1.51, -4.46, -1.52], ["Al", 1.45, -4.45, 1.49], ["Al", 1.49, -1.51, -1.49], ["Al", 4.46, -7.47, -10.41], ["Cu", 4.46, -13.41, -1.48], ["Cu", 4.45, -10.43, -4.47], ["Cu", 4.45, -7.43, -7.41], ["Cu", 4.48, -4.45, -4.45], ["Cu", 4.49, -4.44, -1.53], ["Cu", 4.48, -1.52, -1.49], ["Cu", 7.45, -10.44, 4.47], ["Cu", 7.44, -7.43, -4.46], ["Cu", 10.44, -13.4, -4.48], ["Cu", 7.42, -4.45, -4.48], ["Cu", 10.43, -10.4, -7.43], ["Cu", 7.45, -13.41, 1.48], ["Cu", 7.43, -1.51, 1.49], ["Cu", 10.42, -10.43, -1.49], ["Cu", 10.4, -1.48, -4.48], ["Cu", 13.44, -10.42, -4.47], ["Cu", 16.38, -10.39, -4.45], ["Cu", 13.41, -1.48, 1.49], ["Cu", 13.41, -1.49, 4.48], ["Cu", 13.4, 1.45, 1.48], ["Cu", 16.4, -10.43, -1.51], ["Cu", 16.39, -7.47, -4.47], ["Cu", 16.39, -4.43, -1.48], ["Cu", 16.41, -1.48, -4.46], ["Cu", 1.52, -4.46, -4.48], ["Ir", 0.03, -5.96, 2.97], ["Ir", 14.89, -8.94, 8.91], ["Ir", 3.0, -14.91, -5.99], ["Ir", 3.01, -14.91, -3.0], ["Ir", 3.0, -11.94, -5.97], ["Ir", 2.96, -11.91, -2.95], ["Ir", 2.96, -11.89, 0.02], ["Ir", 2.97, -11.89, 2.98], ["Ir", 2.97, -8.92, -8.92], ["Ir", 2.96, -8.93, -5.93], ["Ir", 2.97, -8.93, -2.95], ["Ir", 2.98, -8.92, 0.01], ["Ir", 2.99, -8.92, 2.98], ["Ir", 2.98, -5.96, -8.97], ["Ir", 2.97, -5.93, -5.94], ["Ir", 2.98, -5.95, -2.97], ["Ir", 3.0, -5.95, 0.02], ["Ir", 2.99, -5.95, 2.99], ["Ir", 2.97, -2.95, -5.94], ["Ir", 2.98, -2.95, -2.96], ["Ir", 2.98, -2.99, 0.02], ["Ir", 2.97, 0.0, 0.0], ["Ir", 5.96, -14.89, -5.97], ["Ir", 5.96, -14.9, -3.01], ["Ir", 5.97, -11.93, -5.97], ["Ir", 5.96, -11.93, -2.99], ["Ir", 5.93, -11.87, -0.01], ["Ir", 5.93, -11.89, 2.96], ["Ir", 5.96, -8.94, -8.92], ["Ir", 5.97, -8.96, -5.96], ["Ir", 5.94, -8.95, -2.96], ["Ir", 5.95, -8.92, 0.0], ["Ir", 5.96, -8.91, 2.97], ["Ir", 5.95, -8.94, 5.95], ["Ir", 5.96, -5.96, -8.95], ["Ir", 5.98, -5.95, -5.97], ["Ir", 5.97, -5.97, -2.98], ["Ir", 5.98, -5.96, 0.01], ["Ir", 5.97, -5.95, 2.98], ["Ir", 5.96, -2.98, -5.99], ["Ir", 5.97, -2.97, -2.98], ["Ir", 5.97, -3.01, 0.01], ["Ir", 5.94, -2.97, 3.0], ["Ir", 5.94, 0.0, 0.02], ["Ir", 8.95, -14.9, -2.99], ["Ir", 8.93, -11.9, -5.96], ["Ir", 8.92, -11.92, -2.99], ["Ir", 8.91, -11.91, -0.01], ["Ir", 8.94, -11.9, 2.98], ["Ir", 8.94, -8.93, -5.93], ["Ir", 8.93, -8.94, -2.98], ["Ir", 8.92, -8.92, 0.0], ["Ir", 8.94, -8.92, 2.97], ["Ir", 8.96, -8.95, 5.97], ["Ir", 8.93, -5.96, -8.91], ["Ir", 8.96, -5.96, -5.95], ["Ir", 8.96, -5.95, -2.97], ["Ir", 8.94, -5.95, 0.0], ["Ir", 8.95, -5.95, 2.97], ["Ir", 8.95, -2.96, -5.99], ["Ir", 8.94, -2.96, -2.97], ["Ir", 8.94, -2.99, -0.01], ["Ir", 8.95, -2.97, 2.99], ["Ir", 8.94, -0.02, 0.02], ["Ir", 11.92, -14.91, -2.97], ["Ir", 11.93, -11.91, -5.98], ["Ir", 11.92, -11.92, -2.97], ["Ir", 11.94, -11.91, 0.0], ["Ir", 11.92, -11.9, 2.97], ["Ir", 11.91, -8.9, -5.94], ["Ir", 11.9, -8.92, -2.97], ["Ir", 11.91, -8.92, 0.01], ["Ir", 11.92, -8.94, 2.98], ["Ir", 11.92, -8.94, 5.95], ["Ir", 11.9, -5.96, -8.91], ["Ir", 11.93, -5.95, -5.93], ["Ir", 11.92, -5.94, -2.98], ["Ir", 11.91, -5.95, -0.01], ["Ir", 11.93, -5.96, 2.96], ["Ir", 11.94, -5.97, 5.93], ["Ir", 11.94, -2.98, -5.96], ["Ir", 11.93, -2.97, -2.99], ["Ir", 11.91, -2.99, -0.02], ["Ir", 11.92, -3.0, 2.96], ["Ir", 11.9, -0.02, -0.02], ["Ir", 11.91, -0.02, 2.97], ["Ir", 14.91, -14.89, -2.99], ["Ir", 14.92, -11.94, -2.99], ["Ir", 14.9, -11.91, 0.0], ["Ir", 14.89, -11.88, 2.97], ["Ir", 14.9, -8.94, -5.96], ["Ir", 14.9, -8.94, -2.95], ["Ir", 14.89, -8.94, 0.02], ["Ir", 14.89, -8.93, 2.98], ["Ir", 14.9, -8.93, 5.95], ["Ir", 14.9, -5.93, -5.93], ["Ir", 14.89, -5.95, -2.96], ["Ir", 14.89, -5.97, 0.01], ["Ir", 14.9, -5.96, 2.97], ["Ir", 14.92, -5.96, 5.93], ["Ir", 14.91, -2.98, -5.98], ["Ir", 14.89, -2.95, -2.99], ["Ir", 14.89, -2.98, 0.0], ["Ir", 14.92, -2.99, 2.96], ["Ir", 14.89, 0.0, -0.01], ["Ir", 14.9, -0.01, 2.96]]}, "run_times": ["relaxations with the learned potential PET-MAD, and not DFT, 4 runs (212 atoms): 29 to 33 s each on 4 vCPUs (AMD EPYC).", "PBEsol relaxation, in VASP, 4 runs (212 atoms): 726 to 3,779 s each on 32 vCPUs (AMD EPYC).", "r²SCAN single point with optical matrix elements, in VASP, 6 runs (212 atoms): 1,702 to 5,607 s each on 32 vCPUs (AMD EPYC).", "PBEsol single point with optical matrix elements, in VASP, 6 runs (212 atoms): 1,143 to 3,515 s each on 32 vCPUs (AMD EPYC).", "LDA single point with optical matrix elements, in VASP, 6 runs (212 atoms): 776 to 5,022 s each on 32 vCPUs (AMD EPYC, Intel Xeon)."]}